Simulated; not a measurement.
{"formula": "CdZnGe2As4", "space_group": "I-4", "property": "surface energy and band edges", "of": {"face": "(1 0 0)", "termination": "2 As, with CdZnGe2 at 1.38 Å beneath it as cut"}, "method": {"name": "r²SCAN on a slab, with HSE06 for the band edges that are marked so", "program": "dft", "known_error": "In our tests on ten faces, ionisation energies were on average 0.4 eV off in HSE06 and 0.8 in r²SCAN, and up to 1.1 and 1.7 too low (MgO), and seven faces' affinities 0.3 and 0.4 eV off on average, and up to 0.9 and 1.2; the surface energy is untested."}, "notes": ["The cut parts a slightly buckled plane of atoms, and a face that ends in the whole plane can have very different values.", "The cut breaks 6.1 Cd–As (2.61 Å), 3.0 Ge–As (2.45 Å) and 3.0 Zn–As (2.48 Å) bonds per nm², for the two new faces together.", "The slab is bare and stoichiometric. A learned potential (PET-OMat) chose its cut and starting positions, from which r²SCAN relaxed it, with its middle held. A reconstruction may have been missed."], "caution": "Some of these results are doubtful; see the notes after them.", "values": {"surface_energy_J_per_m2": 0.66, "ionisation_energy_eV": 4.9, "electron_affinity_eV": 4.58, "ionisation_energy_hse06_eV": 5.07, "electron_affinity_hse06_eV": 4.36, "gap_at_face_eV": 0.32, "tensile_surface_stress_averaged_over_directions_N_per_m": 1.1, "outer_atoms_move_out_from_slab_middle_A": {"As": -0.03}}, "structure": {"cell": {"a": 5.818, "c": 11.29}, "sites": [["Cd", "2a", 0, 0, 0], ["Zn", "2c", 0, 0.5, 0.25], ["Ge", "2b", 0, 0, 0.5], ["Ge", "2d", 0, 0.5, 0.75], ["As", "8g", 0.2352, 0.2386, 0.6298]], "relaxed_in": "r²SCAN", "starting_structure": "a calculated one from the Open Quantum Materials Database", "slab": {"atoms": 48, "thickness_A": 17.5, "surface_cell": {"a": 5.82, "b": 11.29, "gamma": 90.0}}}, "ground_state": {"method": "r²SCAN", "program": "dft", "energy_above_hull_meV_per_atom": 10, "magnetic_order": "none"}, "notes_on_the_results": {"notes": ["Relaxing forms new As–As bonds of 2.52 Å.", "It moves Cd atoms by up to 1.1 Å, so the values are of a face that has rearranged, and may no longer end as it was cut.", "The remaining notes are on the crystal's structure and ground state.", "In r²SCAN, a gap as narrow as this crystal's is often half the real one, or less."]}, "run_times": {"this_property": ["The learned potential PET-OMat, first guess at the structure, which DFT may not use (8 atoms): 8 s on 4 vCPUs (AMD EPYC).", "The learned potential PET-OMat, screening and relaxations of candidate slabs, 3 runs (at most 128 atoms): from 53 s (1 face) to 3.6 min (14 faces) on 16 vCPUs, summing to 5.7 min.", "r²SCAN relaxation in a fixed cell (32 atoms, 8 k-points, cell with vacuum, 5 steps): 1.8 min on 4 vCPUs (Intel Xeon Platinum 8488C).", "r²SCAN single point (32 atoms, 15 k-points, cell with vacuum): 28 s on 16 vCPUs (AMD EPYC).", "r²SCAN single point, 2 runs (8 atoms): 18 s (180 k-points) and 21 s (225 k-points) on 4 vCPUs (AMD EPYC).", "r²SCAN relaxation in a fixed cell, 7 runs (cell with vacuum): from 36 s (24 atoms, 16 k-points, 6 steps) to 1.9 min (64 atoms, 8 k-points, 7 steps) on 16 vCPUs (AMD EPYC), summing to 9.7 min.", "r²SCAN single point, 20 runs: from 16 s (16 atoms, 90 k-points) to 3.0 min (64 atoms, 50 k-points, cell with vacuum) on 16 vCPUs (AMD EPYC), summing to 22 min.", "r²SCAN single point, 3 runs: from 29 s (8 atoms, 150 k-points) to 41 s (32 atoms, 6 k-points, cell with vacuum) on 4 vCPUs (AMD EPYC), summing to 1.8 min.", "r²SCAN single point with band energies, 4 runs (cell with vacuum): from 86 s (40 atoms, 25 k-points, bands at 20 k-points) to 3.6 min (64 atoms, 15 k-points, bands at 22 k-points) on 16 vCPUs (AMD EPYC), summing to 10 min.", "r²SCAN single point with band energies, 2 runs (8 atoms, bands at 1 k-point): 9 s (5×5×5 k-mesh) and 10 s (75 k-points) on 4 vCPUs (AMD EPYC).", "HSE06 single point with band energies (8 atoms, 75 k-points, bands at 1 k-point): 22 s on 16 vCPUs (AMD EPYC).", "HSE06 single point, 4 runs (cell with vacuum): from 78 s (24 atoms, 9 k-points) to 4.3 min (48 atoms, 6 k-points) on 16 vCPUs (AMD EPYC), summing to 11 min.", "Together these used 16 vCPU-hours.", "These runs were for 5 cuts of its faces together."]}}